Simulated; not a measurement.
{"formula": "Tl6HgBr8", "space_group": "R-3", "property": "lattice thermal conductivity", "of": {"temperature_K": 600}, "method": {"name": "the phonons' Boltzmann equation by relaxation times, with three-phonon and isotope scattering, and wave-like tunnelling between branches, on forces from r²SCAN+rVV10", "program": "The DFT code and phono3py 4.13, with our own scripts for the force constants", "known_error": "In our tests near 300 K, some in PBEsol, crystals that were too anharmonic for this method or had imaginary modes came out at 0.3 to 4 times the measured value."}, "notes": ["The crystal is taken as perfectly ordered, and any mixing of its elements on one kind of site, as in a solid solution, would usually lower the conductivity, and greatly if their masses differ widely.", "An element's sites are numbered in the order in which the structure lists them.", "Wavevectors q are in the reciprocal axes of the conventional cell.", "The vibrations are calculated without spin–orbit coupling, which can shift them with such heavy atoms.", "The remaining notes are on the crystal's structure and ground state.", "Without spin–orbit coupling, the gap in r²SCAN+rVV10 of a halide of Tl or Pb is typically about 10% too narrow."], "caution": "Some of these results are doubtful; see the notes after them.", "values": {"conductivity_W_per_m_K": null}, "structure": {"cell": {"a": 9.637, "c": 18.973}, "sites": [["Tl", "18f", 0.0134, 0.3992, 0.9214], ["Hg", "3a", 0, 0, 0], ["Br", "6c", 0, 0, 0.335], ["Br", "18f", 0.0028, 0.2432, 0.0844]], "relaxed_in": "r²SCAN+rVV10", "starting_structure": "a calculated one from the Alexandria database"}, "ground_state": {"method": "r²SCAN+rVV10", "program": "dft", "energy_above_hull_meV_per_atom": 42, "magnetic_order": "none"}, "notes_on_the_results": {"notes": ["The conductivity isn't settled, since the fitted force constants give imaginary phonons, among them one of 6i cm⁻¹ at q = (0, 0, 3/2) (in the Brillouin zone of R-3), moving the atoms mostly perpendicular to c, with 53% of its kinetic energy on Tl and 38% on Br (30% on Br2), which may be the fit's error or a real instability.", "With the imaginary modes simply left out, phono3py gives 0.24 W/(m K) at 600 K, as a mean over directions, with principal values from 0.20 to 0.26. That is by relaxation times and tunnelling, and without four-phonon scattering. It may be far off, and counts as no value. In our test in DFT, five real crystals with modes of up to 110i cm⁻¹ came out at 0.3 to 1.9 times their measured conductivities.", "Its harmonic spectrum, by frozen waves, leaves it unsettled whether any mode is imaginary. The lowest came out at 5i cm⁻¹ at q = (0, 0, 3/2)."]}, "run_times": {"this_property": ["Drawing of randomly displaced supercells: 1 s on 4 vCPUs (AMD EPYC).", "r²SCAN+rVV10 single point, 90 runs: from 4 s (60 atoms, 2 k-points) to 34 s (75 atoms, 4 k-points) on 16 vCPUs, summing to 27 min.", "r²SCAN+rVV10 single point, 6 runs (45 atoms, 2 k-points): 14 to 40 s each on 4 vCPUs (Intel Xeon), summing to 2.9 min.", "r²SCAN DFPT permittivity and Born charges with their ground state (15 atoms, 50 k-points, further k-points of its own for the field's response): 34 s on 16 vCPUs (Intel Xeon).", "phono3py, harmonic phonons, after a fit of force constants to given forces (15 atoms, 441 q-points): 63 s on 16 vCPUs (AMD EPYC).", "phono3py, phonon Boltzmann transport by relaxation times with three-phonon scattering, after a fit of force constants to given forces (15 atoms, 441 q-points): 2.5 min on 16 vCPUs (AMD EPYC).", "Together these used 8.4 vCPU-hours."]}}